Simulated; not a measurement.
{"material": "perovskite LaLuO₃, as a (110) film at −2% biaxial strain", "wanted": "its permittivity, soft modes and gap, as a capacitor's dielectric", "series": ["perovskite LaMO₃, as a (110) film at −2% biaxial strain: M changes", "perovskite LaLuO₃, as a (hkl) film at −2% biaxial strain: the film's plane changes", "perovskite LaLuO₃, as a (110) film under biaxial strain: the strain changes"], "method": "Plane-wave PAW DFT in VASP 6.6.1 (a patched build, r10), at 0 K and without spin, in a neutral periodic cell, La₄Lu₄O₁₂. It has a cutoff of 600 eV, mostly the GW potentials, a correction for Pulay stress, and 16 k-points, moved a quarter of a step off Γ. The 4f shell of Lu is held in the core. The learned potential PET-MAD searched for distortions from 34 shaken starts, in 2 orientations, and PBEsol relaxed its lowest minimum. Each functional relaxed the atoms and the lattice itself, and went on downhill wherever a vibration at Γ was unstable, alone or with a strain, whose stiffness was taken from the learned potential. So only distortions with this cell's period were tried. The film is a bulk cell with no surfaces, which can stretch and shear out of its plane. Its strain is counted from the stress-free cell's lattice in the same functional, made cubic at its own volume, and is positive in tension. Force constants are by central differences: along all 57 directions in PBEsol, and along the soft and polar ones (10 in r²SCAN+rVV10 and 10 in the LDA) in the others, with PBEsol's between the rest. Optical permittivities and Born charges are by perturbation theory, which VASP doesn't have for meta-GGAs. So each permittivity that is labelled r²SCAN+rVV10 has that functional's structure and forces, but PBEsol's optical part and Born charges on that structure. For fields of 1 MV/cm, the atoms are relaxed at fixed strain under the field's forces on their zero-field Born charges, with the symmetry that the field leaves. Gaps are on a finer mesh through Γ. A hybrid's is for the r²SCAN+rVV10 structure, as PBEsol's gap there plus the hybrid's change from it on a coarse mesh. The dielectric-dependent hybrid is PBE0 with its share of exact exchange set to 1 over PBEsol's mean optical permittivity there.", "definitions": "Permittivities are relative and at fixed strain, for one domain with classical ions at 0 K, and have no part from moving walls, hopping defects or carriers. a, b and c are the conventional axes of the ideal perovskite structure, as this cell deforms them. Where it shears them, values along a, b and c are along the three perpendicular directions that lie nearest to them. A mean is a third of the trace. A numerical range is for every force constant being 0.1 eV/Å² stiffer or softer, and a permittivity is given as over a value where a direction that carries a dipole is too flat to resolve. The permittivity between two fields is the change in electric displacement over the change in field, each applied to the relaxed cell. An axis's soft mode is the lowest transverse vibration that gives at least a tenth of the ions' permittivity along it, or else the one that gives most. Where several give about a tenth, a slight change in the forces can change which that is. Even with no strain, a film's plane can split equal vibrations, and so their share. A negative frequency is an imaginary one. A polar distortion is one that allows a polarisation which the ions on their ideal sites wouldn't, and may be only a dopant's off-centring. Shifts are from the nearest ideal sites, less the anions' mean shift. Their polarisation has no part from the electrons, and includes that of the atoms that move around a dopant or vacancy, which isn't ferroelectricity. Space groups hold within 0.012 Å, and coordinations are Hoppe's effective ones. A cell's framework is the bonds of the cations on Lu's sites, up to 1.3 times each one's mean length. The cell counts as its phase while it keeps most of the ideal framework's bonds, gains few others, and keeps roughly its shape, so it may be tilted, distorted, or rebuilt around a dopant.", "known_errors": ["Against measurements, where the first method is judged by marks that were set beforehand. In these checks alone, a cell with any polar distortion counts as having a 1/ε of 0, since none of the measured crystals is ferroelectric.", "1/ε of zirconates, hafnates, scandates and like perovskites at room temperature, in r²SCAN+rVV10, PBEsol and the LDA: 22 values are off by a mean 10%, 13% and 11%, or with signs −2.5%, −8% and −2.3% (mark 20%). That passes.", "1/ε between undoped oxides or their axes, in r²SCAN+rVV10, PBEsol and the LDA: 20 changes are off by 23%, 24% and 26% of their mean size (mark 50%); the sign is right in 20, 20 and 20 of 20 (mark 80%). That passes. Scored again afterwards, with each polar cell's own permittivity: 20 changes are off by 24%, 26% and 26% of their mean size; the sign is right in 20, 19 and 20 of 20.", "Anatase's soft mode under strain, with no measurement on strained rutile, in r²SCAN+rVV10, PBEsol and the LDA: 3 changes are off by 113%, 121% and 62% of their mean size (mark 50%); the sign is right in 3, 3 and 3 of 3 (mark 100%). That misses.", "The permittivity in a field has no check against measurements for such oxides.", "Undoped oxides' soft modes at room temperature, in r²SCAN+rVV10, PBEsol and the LDA: 11 values are off by a mean 17%, 27% and 15%, or with signs −14%, −27% and −9% (mark 15%). That misses.", "Lattice constants from rutile to RuO₂, IrO₂ and SnO₂, in r²SCAN+rVV10, PBEsol and the LDA: 6 changes are off by 10%, 17% and 16% of their mean size (mark 20%); the sign is right in 6, 6 and 6 of 6 (mark 100%). That passes.", "Undoped oxides' lattice constants at room temperature, in r²SCAN+rVV10, PBEsol and the LDA: 12 values are off by a mean 0.2%, 0.3% and 1.2%, or with signs −0.2%, −0.3% and −1.2% (mark 0.5%). That passes.", "Undoped oxides' optical permittivity, which for the first method is PBEsol's on its structure, in r²SCAN+rVV10, PBEsol and the LDA: 7 values are off by a mean 15%, 16% and 15%, or with signs 15%, 16% and 15% (mark 10%). That misses.", "Undoped oxides' gaps, mostly optical ones, in HSE06, the dielectric-dependent hybrid, r²SCAN+rVV10, PBEsol and the LDA: 18 values are off by a mean 8%, 6%, 29%, 42% and 40%, or with signs −2.6%, 3.0%, −29%, −42% and −40% (mark 10%); 11 changes are off by 38%, 20%, 38%, 48% and 43% of their mean size (mark 50%); the sign is right in 10, 11, 10, 9 and 10 of 11 (mark 80%). That passes.", "A ferroelectric cell's permittivity is that of one frozen domain. So a dopant or strain that makes it more polar can lower it here, and yet raise it at room temperature, by bringing the Curie point nearer. No such permittivity has a check against measurements.", "A finer k-mesh moved a soft mode's force constant by up to 0.1 eV/Å² in rutile, anatase and SrTiO₃, which is about 3% of a permittivity of 100, and 30% of one of 1,000. Equivalent axes can differ by as much. Four cases were repeated whole on finer meshes, which moved their gaps by under 1%.", "In the first 63 repeats in Quantum ESPRESSO, with other potentials, PBEsol's 1/ε differed by a median 3%. Soft crystals differed more: KTaO₃'s permittivity was about 330 here and 2,500 there, and BaO's 109 and 75.", "The learned potential slightly favours polar forms. Of the first 135 cells that were searched again from another seed, two ended lower, by 1 and 4 meV per formula unit. "], "static_permittivity_normal_to_the_film": {"r²SCAN+rVV10": 25.3, "PBEsol": 26.1, "LDA": 24.7}, "static_permittivity_along_a_b_c": {"r²SCAN+rVV10": [26.5, 26.5, 28.2], "PBEsol": [27.7, 27.7, 32.2], "LDA": [26.2, 26.2, 30.0]}, "mean_static_permittivity": {"r²SCAN+rVV10": 27.1, "PBEsol": 29.2, "LDA": 27.4}, "principal_static_permittivities": {"r²SCAN+rVV10": [25.3, 27.8, 28.2], "PBEsol": [26.1, 29.3, 32.2], "LDA": [24.7, 27.6, 30.0]}, "optical_permittivity_along_a_b_c": {"PBEsol on the r²SCAN+rVV10 structure": [4.73, 4.73, 4.52], "PBEsol": [4.74, 4.74, 4.5], "LDA": [4.76, 4.76, 4.52]}, "normal to the film": {"static_permittivity's_numerical_range": {"r²SCAN+rVV10": [24.9, 25.8], "PBEsol": [25.6, 26.7], "LDA": [24.2, 25.1]}, "permittivity_between_fields_of_±1_MV_per_cm": {"r²SCAN+rVV10": 25.3, "PBEsol": 26.4, "LDA": 24.7}, "polarisation_gained_in_each_field_uC_per_cm2": {"r²SCAN+rVV10": [2.15, 2.15], "PBEsol": [2.25, 2.25], "LDA": [2.1, 2.1]}, "energy_stored_in_each_field_J_per_cm3": {"r²SCAN+rVV10": [1.08, 1.08], "PBEsol": [1.13, 1.13], "LDA": [1.04, 1.04]}}, "soft_mode_along_a_b_c_per_cm": {"r²SCAN+rVV10": [137, 137, 94], "PBEsol": [133, 133, 89], "LDA": [138, 138, 93]}, "its_share_of_the_ions'_permittivity": {"r²SCAN+rVV10": [0.16, 0.16, 0.21], "PBEsol": [0.18, 0.18, 0.35], "LDA": [0.17, 0.17, 0.26]}, "the_cell's_lowest_and_highest_optical_vibration_per_cm": {"PBEsol": [77, 648]}, "gap_eV": {"r²SCAN+rVV10": 5.1, "PBEsol": 4.48, "LDA": 4.42, "HSE06": 6.54, "dielectric-dependent hybrid": 6.93}, "dielectric-dependent_hybrid's_share_of_exact_exchange": 0.215, "space_group": {"r²SCAN+rVV10": "Pnma", "PBEsol": "Pnma", "LDA": "Pnma"}, "a_b_c_A": {"r²SCAN+rVV10": [4.163, 4.163, 4.067], "PBEsol": [4.151, 4.151, 4.055], "LDA": [4.119, 4.119, 4.022]}, "angles_deg": {"r²SCAN+rVV10": [90.0, 90.0, 87.4], "PBEsol": [90.0, 90.0, 87.4], "LDA": [90.0, 90.0, 87.4]}, "volume_per_formula_unit_A3": {"r²SCAN+rVV10": 70.41, "PBEsol": 69.78, "LDA": 68.16}, "mean_polar_shift_of_Lu_along_a_b_c_A": {"r²SCAN+rVV10": [0.0, 0.0, 0.0], "PBEsol": [0.0, 0.0, 0.0], "LDA": [0.0, 0.0, 0.0]}, "mean_angle_at_the_anions_that_join_octahedra_deg": {"r²SCAN+rVV10": 142.9, "PBEsol": 142.2, "LDA": 142.4}, "as_a_film": {"normal_along_a_b_c": [0.71, 0.71, 0.0], "mean_stress_in_the_plane_GPa": {"r²SCAN+rVV10": -3.6, "PBEsol": -3.4, "LDA": -3.5}, "energy_over_the_stress-free_cell_meV_per_formula_unit": {"r²SCAN+rVV10": 24.0, "PBEsol": 22.5, "LDA": 21.4}}, "what_explains_them_in_r²SCAN+rVV10": {"by_element": {"La": {"mean_bond_A": 2.487, "shortest_bond_A": 2.349, "coordination": 6.0, "largest_shift_A": 0.32, "mean_PBEsol_born_charge_along_a_b_c_e": [4.3, 4.3, 3.83]}, "Lu": {"mean_bond_A": 2.179, "shortest_bond_A": 2.164, "coordination": 6.0, "largest_shift_A": 0.0, "mean_PBEsol_born_charge_along_a_b_c_e": [3.85, 3.85, 3.79]}, "O": {"largest_shift_A": 0.74, "mean_PBEsol_born_charge_along_a_b_c_e": [-2.72, -2.72, -2.54]}}, "framework's_bonds": {"ideal": 24, "lost": 0, "new": 0}, "valence_edge": {"over_the_mean_potential_at_the_oxygen_cores_eV": 121.41, "elements'_shares": {"O": 0.93, "Lu": 0.05}}, "conduction_edge": {"over_the_mean_potential_at_the_oxygen_cores_eV": 126.51, "elements'_shares": {"La": 0.68, "Lu": 0.29}}}, "changes": {"from": "perovskite LaLuO₃, as a (110) film at 0% biaxial strain", "1000 over the static permittivity normal to the film": {"r²SCAN+rVV10": 7.3, "PBEsol": 8.8, "LDA": 8.7, "methods_agree_on_the_sign": "yes"}, "1000 over the mean static permittivity": {"r²SCAN+rVV10": 3.4, "PBEsol": 2.9, "LDA": 3.0, "methods_agree_on_the_sign": "yes"}, "the permittivity between fields of ±1 MV/cm normal to the film": {"r²SCAN+rVV10": -5.7, "PBEsol": -7.6, "LDA": -6.9, "methods_agree_on_the_sign": "yes"}, "the gap, in eV": {"r²SCAN+rVV10": -0.02, "PBEsol": -0.03, "LDA": -0.03, "HSE06": -0.01, "dielectric-dependent hybrid": -0.01, "methods_agree_on_the_sign": "too close to tell"}}, "r²SCAN+rVV10_structure": {"cell_A": [[4.257, 4.257, 0.0], [4.067, -4.067, 0.0], [0.0, 0.0, -8.134]], "fractional_positions": {"La": "0.9483 0.9871 0.5000; 0.0517 0.0129 0.0000; 0.4483 0.5129 0.5000; 0.5517 0.4871 0.0000", "Lu": "0.0000 0.5000 0.7500; 0.0000 0.5000 0.2500; 0.5000 0.0000 0.7500; 0.5000 0.0000 0.2500", "O": "0.0488 0.3817 0.5000; 0.9512 0.6183 0.0000; 0.3036 0.3061 0.8101; 0.5488 0.1183 0.5000; 0.3036 0.3061 0.1899; 0.4512 0.8817 0.0000; 0.1964 0.8061 0.6899; 0.1964 0.8061 0.3101; 0.8036 0.1939 0.8101; 0.6964 0.6939 0.6899; 0.8036 0.1939 0.1899; 0.6964 0.6939 0.3101"}}, "run_times": ["a search with the learned potential PET-MAD, 2 runs (20 atoms): 57 to 116 s each on 16 vCPUs (AMD EPYC, Intel Xeon).", "PBEsol relaxation in VASP, 4 runs (20 atoms): 122 to 284 s each on 16 vCPUs (AMD EPYC, Intel Xeon).", "PBEsol forces on displaced atoms in VASP, 4 runs (20 atoms): 1,016 to 1,048 s each on 16 vCPUs (AMD EPYC, Intel Xeon).", "r²SCAN+rVV10 relaxation in VASP, 2 runs (20 atoms): 781 to 884 s each on 16 vCPUs (AMD EPYC, Intel Xeon).", "PBEsol permittivity and Born charges by perturbation theory in VASP, 3 runs (20 atoms): 622 to 703 s each on 16 vCPUs (AMD EPYC).", "r²SCAN+rVV10 forces on displaced atoms in VASP, 4 runs (20 atoms): 862 to 1,197 s each on 16 vCPUs (AMD EPYC, Intel Xeon).", "r²SCAN+rVV10 relaxation under constant forces in VASP (20 atoms): 801 s on 16 vCPUs (AMD EPYC).", "r²SCAN+rVV10 levels on a fine mesh in VASP (20 atoms): 371 s on 16 vCPUs (AMD EPYC).", "PBEsol relaxation under constant forces in VASP (20 atoms): 272 s on 16 vCPUs (AMD EPYC).", "PBEsol levels on a fine mesh in VASP, 3 runs (20 atoms): 170 to 244 s each on 16 vCPUs (AMD EPYC, Intel Xeon).", "LDA relaxation in VASP, 2 runs (20 atoms): 254 to 355 s each on 16 vCPUs (AMD EPYC, Intel Xeon).", "LDA forces on displaced atoms in VASP, 2 runs (20 atoms): 530 to 676 s each on 16 vCPUs (Intel Xeon).", "LDA permittivity and Born charges by perturbation theory in VASP (20 atoms): 964 s on 16 vCPUs (Intel Xeon).", "LDA relaxation under constant forces in VASP (20 atoms): 291 s on 16 vCPUs (AMD EPYC).", "LDA levels on a fine mesh in VASP (20 atoms): 218 s on 16 vCPUs (AMD EPYC).", "HSE06 single point in VASP, 2 runs (20 atoms): 399 to 566 s each on 32 vCPUs (AMD EPYC).", "dielectric-dependent hybrid single point in VASP (20 atoms): 457 s on 32 vCPUs (AMD EPYC)."]}